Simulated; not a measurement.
{"formula": "MgTiPt2", "space_group": "P4/mmm", "property": "orbital make-up of the electronic states", "method": {"name": "r²SCAN, with Löwdin's projections of the states", "program": "our DFT code", "known_error": "In our tests on 61 crystals, our DFT code and VASP agreed within 0.05 eV on a centre and 1 point on a share nine times in ten, but another choice of orbitals often changes a share by 10 to 60% of itself, and typically moves a centre by 0.1 eV, or by 0.3 for an early metal's d and 0.7 for a metal's p."}, "notes": ["Our DFT code projects the states on free atoms' orbitals, made orthogonal by Löwdin's method, and our own script averages over energy, so counts and shares are approximate.", "A shell's centre is the mean energy of the middle 80% of its filled states, over all its element's atoms, and its marks are the means around their 10% and 90% points. Its count includes its share of the bonds, so a formally empty shell has one too.", "Energies are from the Fermi level, and states are counted down to −12 eV, or −17 for Ti 3d. A shell may have gaps between its marks, so its centre is a mean and needn't be a level. Weight in a distant band can pull a mark far out, and the centre too.", "Densities of states are of both spins, and are converged to about 5%, except beside narrow peaks and in dips. Those at the Fermi level are averaged over about 0.1 eV, so beside a steep edge they take in its tail.", "The rest of the states lies in shells that aren't named, such as most elements' outer s, or in no orbital, as between the atoms. Most metals' empty p shells aren't projected on, so their neighbours' counts and shares take in part of that weight.", "These states are calculated without spin–orbit coupling, which would split Pt 5d.", "The remaining notes are on the crystal's structure and ground state.", "r²SCAN can give a metal moments that are too large, or that the real one lacks, and can choose the wrong order."], "caution": "The crystal's structure or ground state is in some doubt; see the notes after the results.", "structure": {"cell": {"a": 2.896, "c": 7.371}, "sites": [["Mg", "1a", 0, 0, 0], ["Ti", "1b", 0, 0, 0.5], ["Pt", "2h", 0.5, 0.5, 0.2545]], "relaxed_in": "r²SCAN", "starting_structure": "a calculated one from the Alexandria database"}, "values": {"filled_shells": {"Ti 3d": {"electrons_per_atom": 2.8, "centre_eV": -2.4, "lower_mark_eV": -5.3, "upper_mark_eV": -0.3}, "Pt 5d": {"electrons_per_atom": 9.1, "centre_eV": -3.92, "lower_mark_eV": -5.5, "upper_mark_eV": -2.2}}, "states_at_the_fermi_level_per_eV_per_atom": 0.36, "mean_states_per_eV_per_atom_in_ranges_from_the_fermi_level": {"−1.5 to 0 eV": 0.48, "−0.3 to 0 eV": 0.38, "0 to 0.3 eV": 0.36, "0 to 1.5 eV": 0.66}, "shares_at_the_fermi_level_percent": {"Ti 3d": 56, "Pt 5d": 25, "the rest": 19}, "states_at_the_fermi_level_per_eV_per_atom_of_its_element": {"Ti 3d": 0.81, "Pt 5d": 0.18}}, "ground_state": {"method": "r²SCAN", "program": "our DFT code", "energy_above_hull_meV_per_atom": 0, "magnetic_order": "antiferromagnetic", "kind_of_order_is_decided_in_this_method": false}, "notes_on_the_results": {"notes": ["Within 1.5 eV of the Fermi level the density of states, per eV and atom and averaged over about 0.1 eV, is highest (0.96) at +1.00 eV. Within 1.5 eV of the Fermi level it is lowest (0.33) at the lower end of that range.", "The remaining notes are on the crystal's structure and ground state.", "Learned potentials relaxed some other structures of this formula and put them higher, and DFT didn't calculate them, so one may still be lower.", "The magnetic order is undecided, since the lowest states are too close to rank with confidence."]}, "run_times": {"this_property": ["Our DFT code, r²SCAN single point with density of states (8 atoms, 432 k-points, 2,645-point k-mesh for the density of states, spin-polarised): 21 s on 16 vCPUs (AMD EPYC)."]}}